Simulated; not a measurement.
{"formula": "CsTl2Bi2Cl9", "space_group": "P-3m1", "property": "electric field gradients and quadrupole couplings", "method": {"name": "r²SCAN+rVV10", "program": "dft", "known_error": "In our tests on 74 crystals, 83 quadrupole couplings of various elements lay typically 10% from the measured ones, and within 25% four times in five, though small ones can be far off."}, "notes": ["The gradients are for atoms at rest. Vzz is the tensor's principal value of largest size. A coupling is the size of eQVzz/h, for the isotope's tabulated quadrupole moment Q (Stone, IAEA, INDC(NDS)-0833, 2021, and for Bi arXiv:2503.19488). A site's number counts its element's sites in the structure's order. The gradients are calculated with harder PAW data than usual, which can change the gradients at elements other than Bi by about a tenth.", "Spin–orbit coupling is left out, which can move the gradients at and beside Tl and Bi. In our tests it moved some heavy elements' by next to nothing, and Bi's in Bi₂Se₃ by over half.", "The remaining notes are on the crystal's structure and ground state.", "Without spin–orbit coupling, the gap in r²SCAN+rVV10 of a compound of Pb, Bi or Po can be far wider than the real one, as it is in PbTe and Bi₂Te₃.", "With spin–orbit coupling a gap in r²SCAN+rVV10 is usually too narrow, so it needn't be nearer the real one than the gap without."], "structure": {"cell": {"a": 7.408, "c": 9.318}, "sites": [["Cs", "1a", 0, 0, 0], ["Tl", "2d", "1/3", "2/3", 0.3797], ["Bi", "2d", "1/3", "2/3", 0.8083], ["Cl", "3e", 0.5, 0, 0], ["Cl", "6i", 0.1664, 0.8336, 0.6514]], "relaxed_in": "r²SCAN+rVV10", "starting_structure": "a calculated one, made by putting other elements into a structure from the Materials Project or the Crystallography Open Database and relaxing it with the learned potential PET-OMat"}, "values": {"sites": {"Cs": {"Vzz_1e21_V_per_m2": 0.97, "asymmetry": 0.0, "isotope": "133Cs", "quadrupole_coupling_size_MHz": 0.081, "highest_NQR_line_MHz": 0.017}, "Tl": {"Vzz_1e21_V_per_m2": -2.88, "asymmetry": 0.0}, "Bi": {"Vzz_1e21_V_per_m2": -5.88, "asymmetry": 0.0, "Vzz_axis": "along c", "isotope": "209Bi", "quadrupole_coupling_size_MHz": 60.0, "highest_NQR_line_MHz": 10.0}, "Cl1": {"Vzz_1e21_V_per_m2": 10.9, "asymmetry": 0.12, "isotope": "35Cl", "quadrupole_coupling_size_MHz": 21.6, "highest_NQR_line_MHz": 10.8}, "Cl2": {"Vzz_1e21_V_per_m2": 9.53, "asymmetry": 0.12, "isotope": "35Cl", "quadrupole_coupling_size_MHz": 18.8, "highest_NQR_line_MHz": 9.43}}}, "ground_state": {"method": "r²SCAN+rVV10", "program": "dft", "energy_above_hull_meV_per_atom": 44, "magnetic_order": "none"}, "notes_on_the_results": {"notes": ["By Löwdin's projections, Bi's p orbital along the axis of Vzz holds 0.64 electrons, and the two across it 0.61 each on average. These counts move charge from anions to cations, so they compare only between sites with like neighbours, and to about 0.03 electron. In our tests an imbalance of under 0.2 electron followed the gradient poorly.", "The remaining notes are on the crystal's structure and ground state.", "The crystal's relaxation began in space group P321 with 14 atoms in the primitive cell, and ended within 0.03 Å of the higher symmetry of space group P-3m1."]}, "run_times": {"this_property": ["r²SCAN+rVV10 single point with electric field gradients (14 atoms, 100 k-points, 800 eV cutoff): 2.0 min on 4 vCPUs (Intel Xeon).", "r²SCAN+rVV10 single point (14 atoms, 100 k-points): 52 s on 4 vCPUs (Intel Xeon).", "Together these used 12 vCPU-minutes."]}}